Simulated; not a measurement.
{"material": "Pm-3m HfIr₃(100) on Fm-3m PaAs(100)", "family": "joints between two conductors", "design": {"substrate": "PaAs", "film": "HfIr3", "fit": 1}, "method": "One abrupt interface between two stoichiometric slabs in vacuum, at 0 K, with the film strained to the substrate. Indices are on the axes of each space group's standard setting. Each crystal was relaxed beforehand in r²SCAN+rVV10 in VASP. The learned potential PET-MAD ranked its faces and endings, and with D3 chose the arrangement, and but for magnetic metals and some other magnets set the film's thinning and inner displacements and each slab's far face, which DFT holds as they are. r²SCAN+rVV10 in our DFT code (PAW, 480 eV, dipole correction) relaxed up to 6 Å on each side of the interface, and the same atoms of each slab alone, for up to three pairs of endings. The values are those of the pair with the highest work of separation less the cost of its two cuts, which is the potential's less what the bare slabs gain in DFT.", "check_against_measurements": {"summary": "The works were compared with published values for 30 pairs. The 6 pairs of solid elements, whose values rest on estimated surface energies, were 0.27 J/m² off (root mean square), but the 24 of a metal on a carbide, nitride or boride, mostly measured as liquid drops and then raised by 28% (the median by which the solid metals' calculated surface energies exceed their liquids' measured surface tensions), were 1.3 J/m² too high on average, and their differences hardly beat predicting none (1.15 against 1.26 J/m²). The work functions of 41 faces, nearly all of elements, were 0.31 eV off, and 0.11 eV too low on average. Works between other compounds, and the distance, are unchecked. About a fifth of the library was added after this comparison: most of its magnets, ordered alloys and semimetals, every crystal of over 24 atoms, and those with Pr, Nd or a noble gas.", "properties": {"work of separation": {"bar": "missed, with an error in a change of 1.18 J/m², against a bar of 0.45 and 1.44 for predicting no change", "least_change_taken_as_resolved": "1.45 J/m²"}, "contact potential": {"bar": "missed, with an error in a change of 0.41 eV, against a bar of 0.30 and 0.82 for predicting no change", "least_change_taken_as_resolved": "0.45 eV"}}}, "warnings": ["Nothing tests how far the two crystals would react in time, or whether this interface could be grown. Other faces, endings or oxygen contents can give very different values."], "substrate": {"formula": "PaAs", "space_group": "Fm-3m", "lattice_lengths_A": [5.767, 5.767, 5.767], "face": "(100)", "cells_in_the_ending": 1, "outer_planes_before_relaxing": "PaAs, PaAs at 2.9 Å", "on_the_relaxed_bare_face": "each element's outermost atom lies at a depth of 0.0 Å for As and 0.4 Å for Pa", "bare_work_function_eV": 3.31}, "film": {"formula": "HfIr3", "space_group": "Pm-3m", "lattice_lengths_A": [3.926, 3.926, 3.926], "face": "(100)", "cells_in_the_ending": 1, "outer_planes_before_relaxing": "Ir₂, HfIr at 2.0 Å", "on_the_relaxed_bare_face": "each element's outermost atom lies at a depth of 0.0 Å for Ir and 1.8 Å for Hf", "note": "The lattice lengths are the unstrained crystal's, and the bare levels the strained film's.", "bare_work_function_eV": 5.17}, "fit": "1 cell of HfIr₃(100) on 1 of PaAs(100), with [001] along [011], in 16.6 Å² and 20 atoms; the film is strained by +3.9% and +3.9% in the plane and −3.0% along its normal", "values": {"work_of_separation_J_per_m2": 5.12, "shortest_distance_across_A": 2.73, "contact_potential_eV": 1.86}, "standard_errors": {}, "definitions": {"work_of_separation_J_per_m2": "The energy to part the interface into two relaxed slabs, with the film still strained.", "shortest_distance_across_A": "The shortest distance between an atom of the substrate and one of the film.", "contact_potential_eV": "The film's work function less the substrate's, on the bare faces that join."}, "search": ["the learned potential PET-MAD, with D3's dispersion, relaxed 32 placings of 2 pairs of endings, and has a work of separation of 5.44 J/m² for this one", "PaAs ends, before relaxing and in one cell of its face, in PaAs, PaAs at 2.9 Å", "HfIr₃ ends, before relaxing and in one cell of its face, in Ir₂, HfIr at 2.0 Å"], "other_endings": ["in the same DFT with HfIr₃ ending in HfIr, Ir₂ at 2.0 Å, which ranks 0.84 J/m² behind: contact potential +1.42 eV and work of separation 4.21 J/m², with a bare work function of 4.73 eV for HfIr₃ and Ir–Pa nearest across (its joined cell's furthest atom, of Pa, moved 0.23 Å)"], "bonding": "shortest distance across 2.73 Å (Ir–As, the film's atom first); contacts within 1.17 times their covalent radii and 0.7 Å of both atoms' shortest: Ir–As 24.1 per nm² at 2.73–2.74 Å, Ir–Pa 24.1 per nm² at 2.90 Å", "structure": {"cell_A": [[4.078, 0.0, 0.0], [0.0, 4.078, 0.0], [0.0, 0.0, 33.6]], "symbols": "Pa As Pa As Pa As Pa As Hf Ir Ir Ir Hf Ir Ir Ir Hf Ir Ir Ir", "substrate_atoms": 8, "positions_from_the_learned_potential_A": [[2.05, 2.02, 7.06], [0.0, 4.05, 6.69], [0.01, 4.08, 9.69], [2.05, 2.04, 9.8], [2.04, 2.04, 12.68], [4.08, 0.01, 12.51], [4.06, 4.08, 15.37], [2.02, 2.03, 15.56], [0.0, 0.02, 26.91], [2.05, 2.05, 26.91], [2.04, 0.02, 25.08], [0.01, 2.05, 25.08], [4.08, 0.02, 23.11], [2.04, 2.06, 23.16], [2.04, 0.02, 21.22], [0.0, 2.06, 21.22], [4.08, 0.02, 19.38], [2.05, 2.06, 19.25], [2.04, 0.01, 17.4], [0.01, 2.05, 17.4]], "relaxed_positions_A": [[2.05, 2.02, 7.06], [0.0, 4.05, 6.69], [0.01, 4.08, 9.69], [2.05, 2.04, 9.8], [2.04, 2.04, 12.69], [4.08, 0.0, 12.53], [4.08, 4.08, 15.4], [2.04, 2.05, 15.63], [0.0, 0.01, 26.93], [2.05, 2.05, 26.93], [2.05, 0.01, 25.1], [0.01, 2.05, 25.1], [4.08, 0.01, 23.13], [2.04, 2.05, 23.18], [2.04, 0.01, 21.26], [0.0, 2.05, 21.26], [4.08, 0.01, 19.42], [2.04, 2.05, 19.32], [2.04, 0.01, 17.46], [0.0, 2.05, 17.46]], "largest_force_eV_per_A": 0.016}, "run_times": ["structure search with the learned potential PET-MAD and D3 (20 atoms): 73 s on 16 vCPUs (AMD EPYC).", "r²SCAN+rVV10 relaxation of a slab in our DFT code, 3 runs (8 to 20 atoms): 76 to 249 s each on 16 vCPUs (Intel Xeon).", "r²SCAN+rVV10 single point of a slab in our DFT code, 3 runs (8 to 20 atoms): 42 to 184 s each on 16 vCPUs (Intel Xeon).", "r²SCAN+rVV10 relaxation of a slab in our DFT code, 2 runs (12 atoms): 36 to 38 s each on 16 vCPUs (Intel Xeon).", "r²SCAN+rVV10 single point of a slab in our DFT code, 2 runs (12 atoms): 16 to 32 s each on 16 vCPUs (Intel Xeon)."]}